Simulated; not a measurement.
{"formula": "HgCdS2", "space_group": "Pmn2_1", "property": "Seebeck coefficient against doping and temperature", "of": {"carriers": "holes"}, "method": {"name": "Boltzmann equation at a constant relaxation time, on HSE06's bands with spin–orbit coupling, as our own script fitted them to its levels and r²SCAN's", "program": "The DFT code and BoltzTraP2 26.3.1", "known_error": "In our tests on 16 doped crystals with gaps under 1 eV in r²SCAN, it missed 66 measured coefficients by 20 μV/K in the median, and nine in ten by under 70."}, "notes": ["BoltzTraP2 interpolated the bands from 145 k-points that symmetry leaves distinct, and misses further points near the edges by about 1 meV.", "Each mass is that of one parabolic band with as many holes and the same conductivity or Seebeck coefficient.", "The values without an axis are for grains of all orientations side by side.", "While one sign of carrier conducts, the coefficient depends on how the relaxation time changes with energy, and not on its length. The second set of values has scattering in proportion to the density of states, which in doped crystals missed measurements by more, nearly always falling short, and sometimes had the wrong sign.", "Doping only moves the Fermi level in the static crystal's bands, which is crude at 10²¹ per cm³. Phonon drag and polarons are left out, and whether the crystal can be so doped or so heated isn't calculated.", "The remaining notes are on the crystal's structure and ground state.", "Without spin–orbit coupling, a narrow gap in r²SCAN+rVV10 of a compound of Sb, Te, Hg or Tl can be too wide as well as too narrow."], "caution": "Some of these results are doubtful; see the notes after them.", "structure": {"cell": {"a": 4.162, "b": 7.18, "c": 6.78}, "sites": [["Hg", "2a", 0, 0.0849, 0], ["Cd", "2a", 0, 0.4174, 0.4981], ["S", "2a", 0, 0.0846, 0.6222], ["S", "2a", 0, 0.4207, 0.1242]], "relaxed_in": "r²SCAN+rVV10", "starting_structure": "a calculated one from the Alexandria database"}, "values": {"net_doping_per_cm3": [1e+18, 1e+19, 1e+20, 1e+21], "seebeck_coefficient_microvolt_per_K": {"300 K": [509, 317, 160, 58], "600 K": [642, 445, 258, 107], "900 K": [706, 510, 317, 143]}, "seebeck_coefficient_with_scattering_by_density_of_states_microvolt_per_K": {"300 K": [413, 223, 83, 33], "600 K": [544, 349, 173, 65], "900 K": [548, 424, 237, 95]}, "seebeck_coefficient_by_axis_microvolt_per_K": {"a": {"300 K": [478, 287, 140, 57], "600 K": [621, 425, 243, 106], "900 K": [696, 500, 309, 144]}, "b": {"300 K": [544, 348, 169, 53], "600 K": [648, 450, 258, 96], "900 K": [700, 504, 309, 130]}, "c": {"300 K": [546, 352, 182, 63], "600 K": [668, 470, 279, 115], "900 K": [724, 529, 333, 152]}}, "conductivity_over_relaxation_time_1e18_per_ohm_m_s": {"300 K": [0.032, 0.31, 2.7, 25], "600 K": [0.027, 0.27, 2.6, 24], "900 K": [0.025, 0.25, 2.5, 24]}, "conductivity_over_relaxation_time_by_axis_1e18_per_ohm_m_s": {"a": {"300 K": [0.05, 0.48, 3.6, 27], "600 K": [0.034, 0.34, 3.2, 27], "900 K": [0.03, 0.3, 2.9, 26]}, "b": {"300 K": [0.023, 0.23, 2.4, 22], "600 K": [0.023, 0.23, 2.3, 21], "900 K": [0.022, 0.21, 2.1, 19]}, "c": {"300 K": [0.021, 0.21, 2.2, 25], "600 K": [0.023, 0.23, 2.4, 25], "900 K": [0.024, 0.24, 2.4, 25]}}, "undoped_seebeck_coefficient_microvolt_per_K": {"900 K": -528}, "undoped_seebeck_coefficient_with_scattering_by_density_of_states_microvolt_per_K": {"900 K": -683}, "undoped_seebeck_coefficient_by_axis_microvolt_per_K": {"a": {"900 K": -496}, "b": {"900 K": -550}, "c": {"900 K": -541}}, "undoped_conductivity_over_relaxation_time_1e18_per_ohm_m_s": {"900 K": 0.0026}, "undoped_conductivity_over_relaxation_time_by_axis_1e18_per_ohm_m_s": {"a": {"900 K": 0.0027}, "b": {"900 K": 0.0025}, "c": {"900 K": 0.0027}}, "undoped_carriers_of_each_sign_per_cm3": {"900 K": 1.3e+16}, "fermi_level_below_the_valence_band_top_eV": {"300 K": [-0.08, -0.02, 0.06, 0.22], "600 K": [-0.24, -0.12, 0.01, 0.21], "900 K": [-0.42, -0.24, -0.06, 0.19]}, "conductivity_mass_in_electron_masses": {"300 K": [0.89, 0.92, 1.0, 1.1], "600 K": [1.1, 1.1, 1.1, 1.2], "900 K": [1.1, 1.1, 1.1, 1.2]}, "seebeck_mass_in_electron_masses": {"300 K": [1.1, 1.2, 1.4, 2.0], "600 K": [1.6, 1.6, 1.7, 1.9], "900 K": [1.8, 1.8, 1.8, 1.9]}, "highest_power_factor_over_relaxation_time_1e10_W_per_m_K2_s": {"300 K": 9.1, "600 K": 28, "900 K": 48}, "doping_at_that_power_factor_per_cm3": {"300 K": 5e+20, "600 K": 8e+20, "900 K": 1e+21}, "seebeck_coefficient_at_that_power_factor_microvolt_per_K": {"300 K": 85, "600 K": 122, "900 K": 143}, "with_a_coefficient_of_at_least_100_microvolt_per_K": {"highest_power_factor_over_relaxation_time_1e10_W_per_m_K2_s": {"300 K": 8.9}, "doping_at_that_power_factor_per_cm3": {"300 K": 3e+20}, "seebeck_coefficient_at_that_power_factor_microvolt_per_K": {"300 K": 101}}, "gap_of_these_bands_eV": 1.25}, "ground_state": {"method": "r²SCAN+rVV10", "program": "dft", "energy_above_hull_meV_per_atom": 25, "magnetic_order": "none"}, "notes_on_the_results": {"notes": ["The bands are r²SCAN's, corrected by a fit to HSE06's own levels at 40 k-points. Near the edges the fit misses a point that is left out of it by about 4 meV, on average.", "The bands have a gap of 1.25 eV, against a gap of 0.65 eV in r²SCAN with spin–orbit coupling.", "Within 0.3 eV of their top, the valence bands have maxima at Γ (one valley) and at Γ (one valley, with one spin, 0.05 eV lower). Where the coupling parts the spins, a valley that is named for a point may lie beside it.", "At 900 K and light doping, the undoped crystal's own electrons and holes shrink the second set's values, which then hang on the gap.", "The undoped values hang on the gap, and the coefficient above all on the assumption that electrons and holes have the same relaxation time. At 900 K they hold only for a perfect crystal, since a real one's defects can outnumber so few carriers. At 300 and 600 K the gap is too wide for the sums to give them.", "The highest power factor is sought among the dopings of 10¹⁷ to 10²¹ per cm³ that give the coefficient the carriers' own sign, and leave the Fermi level within 0.5 eV of the gap. At 900 K it is still rising at one of those limits. At 300 K its coefficient is under 100 μV/K in size, so the carriers' own conduction of heat would leave a poor thermoelectric."]}, "run_times": {"this_property": ["r²SCAN single point, 2 runs (8 atoms): 9 s (54 k-points) and 19 s (180 k-points) on 4 vCPUs (AMD EPYC).", "r²SCAN single point with band energies (8 atoms, 128 k-points, bands at 142 k-points): 17 s on 16 vCPUs (AMD EPYC).", "r²SCAN single point with band energies (8 atoms, 128 k-points, bands at 4 k-points): 17 s on 4 vCPUs (AMD EPYC).", "r²SCAN+SOC single point with band energies, 5 runs (8 atoms, 90 k-points): from 15 s (bands at 10 k-points) to 27 s (bands at 59 k-points) on 16 vCPUs (AMD EPYC), summing to 1.8 min.", "Gaussian-process model of a hybrid's correction to the bands, 3 runs: 1 to 2 s each on 4 vCPUs (AMD EPYC), summing to 4 s.", "HSE06+SOC single point with band energies, 2 runs (8 atoms, 24 k-points, light settings): 2.6 min (bands at 12 k-points) and 4.2 min (bands at 18 k-points) on 16 vCPUs (AMD EPYC).", "BoltzTraP2, band interpolation and Boltzmann transport (8 atoms, 14 bands, 145 irreducible k-points): 12 s on 4 vCPUs (AMD EPYC).", "BoltzTraP2, band interpolation and search for valleys (8 atoms, 14 bands, 145 irreducible k-points): 11 s on 4 vCPUs (AMD EPYC).", "Together these used 2.4 vCPU-hours."]}}